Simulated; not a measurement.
{"formula": "RbNaSn2As2", "space_group": "P3m1", "property": "relaxed structure and formation energy", "method": {"name": "r²SCAN+rVV10", "program": "dft"}, "notes": ["A learned potential took the relaxation's first steps, and DFT finished it. No distortion of lower symmetry was looked for, except any that an order of spins or orbitals brings, so the crystal may be unstable against one.", "The values with spin–orbit coupling rest on a further run, with no atom moved. All the others leave it out.", "The hull is built from a list of measured and predicted phases of these elements, in the same method. Most of those were relaxed by a learned potential and then loosely by DFT, which in a few left the potential's cell as it was.", "A label such as Sn1 counts that element's sites, in the structure's order.", "Our list of phases has no other structure of this formula, so none was compared."], "caution": "Some of these results are doubtful; see the notes after them.", "values": {"formation_energy_eV_per_atom": -0.449, "energy_above_hull_meV_per_atom": 3, "cohesive_energy_eV_per_atom": 2.95, "band_gap_eV": 0.66, "gap_is_direct": false, "least_direct_gap_eV": 0.67, "density_g_per_cm3": 4.6, "volume_Å3_per_atom": 29.82, "magnetic_order": "none", "formation_energy_with_spin_orbit_eV_per_atom": -0.447, "band_gap_with_spin_orbit_eV": 0.61, "least_direct_gap_with_spin_orbit_eV": 0.64, "dimensions_of_bonding": 3, "is_polar": true, "nearest_neighbours_Å": {"Sn–As": 2.71, "Na–As": 3.03, "Rb–As": 3.39}, "neighbours": {"Rb": "3 As at 3.39 Å [RbAs₃, with angles of 74°]", "Na": "3 As at 3.03 Å and 3 Sn at 3.37 Å [1 more As at 3.74 Å]", "Sn1": "3 As at 2.71 Å and 3 Na at 3.37 Å", "Sn2": "3 As at 2.71 Å [SnAs₃ trigonal pyramid]", "As1": "3 Sn at 2.71 Å and 3 Na at 3.03 Å [AsSn₃Na₃ octahedron, angles 85 to 98°]", "As2": "3 Sn at 2.71 Å and 3 Rb at 3.39 Å [AsSn₃Rb₃ octahedron, angles 74 to 98°]"}, "shortest_distances_of_other_pairs_Å": {"Rb–Sn": 3.79}, "lowest_mixture_of_other_formulas": [{"formula": "NaSnAs", "space_group": "P6_3mc", "share_of_atoms": 0.5, "formation_energy_eV_per_atom": -0.414, "structure_is_by_analogy": true}, {"formula": "RbSnAs", "space_group": "P6_3mc", "share_of_atoms": 0.5, "formation_energy_eV_per_atom": -0.49, "structure_is_by_analogy": true}], "energy_above_that_mixture_meV_per_atom": 3}, "structure": {"cell": {"a": 4.086, "c": 12.379}, "sites": [["Rb", "1a", 0, 0, 0], ["Na", "1b", "1/3", "2/3", 0.4986], ["Sn", "1c", "2/3", "1/3", 0.3038], ["Sn", "1c", "2/3", "1/3", 0.7609], ["As", "1a", 0, 0, 0.6524], ["As", "1b", "1/3", "2/3", 0.1963]], "relaxed_in": "r²SCAN+rVV10", "before_relaxation": {"source": "a calculated one from the Open Quantum Materials Database", "space_group": "P3m1", "cell": {"a": 4.147, "c": 12.548}, "sites": [["Rb", "1a", 0, 0, 0], ["Na", "1b", "1/3", "2/3", 0.4976], ["Sn", "1c", "2/3", "1/3", 0.3016], ["Sn", "1c", "2/3", "1/3", 0.7606], ["As", "1a", 0, 0, 0.6519], ["As", "1b", "1/3", "2/3", 0.1945]]}}, "notes_on_the_results": {"notes": ["With a gap as narrow as this crystal's, r²SCAN+rVV10 can put the wrong valley lowest, as it does in Ge.", "Through its 3 As, Na shares edges with 3 Sn, and corners with 6 Na (Na–As–Na 85°) and 3 Sn. Through its 3 As, Sn1 shares corners with 6 Sn (Sn–As–Sn 98°). Through its 3 As, Sn2 shares edges with 3 Na, and corners with 3 Na and 6 Sn (Sn–As–Sn 98°). That count leaves out Rb.", "The strongest bonds, judged by their lengths, form a three-dimensional network only if contacts that aren't among the listed neighbours are counted too, of which the shortest is Rb–Sn at 3.79 Å.", "The formation energy is relative to bcc Rb, bcc Na, grey Sn and grey As.", "No moments survive from a start with parallel spins.", "The band gap is indirect, from a point near k = (0.05, 0, 0) to Γ. At their nearest, the two edges' k-points lie 0.09 Å⁻¹ apart. The least direct gap lies at Γ. Here k is in the reciprocal axes of the conventional cell.", "At its size, the gap in r²SCAN+rVV10 is typically 20 to 40% too narrow, by our tests, and can be under half the real one."], "on_the_method": {"known_error": "On compounds with a large volume per atom in our tests, it missed measured formation enthalpies by 0.06 eV per atom and volumes by 1.7% on average. Its competing phases and elements may have used any of our builds. Put on one zero, their energies agreed within 0.13 meV per atom in nine of ten, but about one magnetic run in fifty ended in another state."}}, "run_times": {"relaxation_and_ground_state": ["The learned potential PET-MAD, first guess at the structure, which DFT may not use (6 atoms): 11 s on 4 vCPUs (AMD EPYC).", "r²SCAN+rVV10 single point, 3 runs (6 atoms): from 9 s (72 k-points) to 18 s (72 k-points, spin-polarised) on 4 vCPUs (Intel Xeon), summing to 38 s.", "r²SCAN+rVV10 relaxation (6 atoms, 144 k-points, 5 steps): 20 s on 4 vCPUs (Intel Xeon).", "r²SCAN+rVV10 single point with band energies, 2 runs (6 atoms, 144 k-points): 9 s (bands at 19 k-points) and 29 s (bands at 122 k-points) on 4 vCPUs (Intel Xeon).", "r²SCAN+rVV10+SOC single point with band energies (6 atoms, 72 k-points, bands at 10 k-points): 21 s on 4 vCPUs (Intel Xeon).", "Together these used 8.5 vCPU-minutes."]}}